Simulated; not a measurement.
{"formula": "MgGaAl4", "space_group": "Cmmm", "property": "plasma frequency and Fermi velocity", "method": {"name": "r²SCAN", "program": "The DFT code and BoltzTraP2 26.3.1", "known_error": "In our tests on 28 metals, its plasma frequencies missed the measured ones by 13% in the median and were mostly too high, most of all in the magnets Fe and FeSn, at 1.7 and 2.6 times the measured."}, "notes": ["BoltzTraP2 interpolated the bands from 6432 irreducible k-points. The sums over the Fermi surface are at 300 K, without spin–orbit coupling. The plasma frequency is Drude's, unscreened. All electrons are taken to have one mean free path λ, which isn't calculated. Correlations that make electrons heavier are left out."], "structure": {"cell": {"a": 3.958, "b": 12.561, "c": 4.074}, "sites": [["Mg", "2a", 0, 0, 0], ["Ga", "2c", 0.5, 0, 0.5], ["Al", "4i", 0, 0.3292, 0], ["Al", "4j", 0, 0.1699, 0.5]], "relaxed_in": "r²SCAN", "starting_structure": "a calculated one from the Alexandria database"}, "values": {"plasma_frequency_eV": 9.65, "rms_fermi_velocity_1e5_m_per_s": 13.1, "resistivity_times_mean_free_path_1e-16_ohm_m2": 7.24, "lowest_plasma_frequency_eV": 9.05, "highest_plasma_frequency_eV": 10.07, "resistivity_times_mean_free_path_along_best_axis_1e-16_ohm_m2": 6.85, "resistivity_times_mean_free_path_along_worst_axis_1e-16_ohm_m2": 8.15}, "ground_state": {"method": "r²SCAN", "program": "dft", "energy_above_hull_meV_per_atom": 68, "magnetic_order": "none"}, "notes_on_the_results": {"notes": ["The plasma frequency is 10.07 eV along c, 9.81 along a and 9.05 along b, with a root mean square of 9.65. On their own k-mesh, these sums have 0.35 states per eV and atom at the Fermi level.", "The resistivity times λ is 6.85 × 10⁻¹⁶ Ω m² along c, 6.86 along a and 8.15 along b, with a harmonic mean of 7.24."]}, "run_times": {"this_property": ["r²SCAN single point with band energies (6 atoms, 480 k-points, bands at 136 k-points): 8 s on 4 vCPUs (AMD EPYC).", "r²SCAN single point with band energies, 10 runs (6 atoms, 480 k-points): from 4 s (bands at 320 k-points) to 12 s (bands at 2,144 k-points) on 16 vCPUs, summing to 84 s.", "BoltzTraP2, band interpolation and Boltzmann transport, 4 runs (6 atoms, 6 bands): from 10 s (136 irreducible k-points) to 40 s (2,346 irreducible k-points) on 4 vCPUs (AMD EPYC), summing to 79 s.", "BoltzTraP2, band interpolation and Boltzmann transport (6 atoms, 6 bands, 6,432 irreducible k-points): 2.1 min on 32 vCPUs (Intel Xeon).", "Together these used 94 vCPU-minutes."]}}